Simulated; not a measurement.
{"formula": "Cu2ZnGeS4", "space_group": "I-4", "property": "large polarons", "method": {"name": "r²SCAN, by Fröhlich's model and Feynman's solution of it, from the band masses, the Born charges and the vibrations at Γ", "program": "dft", "known_error": "In our tests on six simple semiconductors and halides, the electrons' coupling lay within 20% of the value that follows from measurements in five (listed by Devreese, arXiv:cond-mat/0004497) and was half of it in CuCl (whose measured phonon we took from memory), and holes, edges of d or f bands and compounds of Pb, Bi or Po weren't tested."}, "notes": ["Masses are in electron masses, at the polar phonons' energy from each band edge, and α is the Fröhlich coupling. The model leaves out short-range forces, which can trap a carrier whatever its α.", "Here k is in the reciprocal vectors of the cell that is given.", "The remaining notes are on the crystal's structure and ground state.", "r²SCAN puts Cu's and Ag's filled d levels too high, so such a compound's gap is typically 0.6 to 1.1 eV too narrow, and can close."], "caution": "Some of these results are doubtful; see the notes after them.", "structure": {"cell": {"a": 5.307, "c": 10.524}, "sites": [["Cu", "2a", 0, 0, 0], ["Cu", "2c", 0, 0.5, 0.25], ["Zn", "2b", 0, 0, 0.5], ["Ge", "2d", 0, 0.5, 0.75], ["S", "8g", 0.2423, 0.2501, 0.8729]], "relaxed_in": "r²SCAN", "starting_structure": "a calculated one from the Materials Cloud three-dimensional crystals database, as copied in the data set Massive Atomic Diversity"}, "values": {"electron_frohlich_coupling": 0.209, "electron_polaron_binding_meV": 8.2, "electron_polaron_mass_m_e": 0.2, "hole_frohlich_coupling": 0.428, "hole_polaron_binding_meV": 17, "hole_polaron_mass_m_e": 0.91, "mean_longitudinal_polar_phonon_meV": 39}, "ground_state": {"method": "r²SCAN", "program": "dft", "energy_above_hull_meV_per_atom": 0, "magnetic_order": "none"}, "notes_on_the_results": {"notes": ["ε∞ is 8.22 and ε₀ is 10.4, and 1/ε∞ − 1/ε₀, as a mean over directions, is 0.0256. The longitudinal polar modes that screen most lie between 32 and 48 meV.", "Electrons, at Γ: the conductivity mass is 0.20, and α uses ⟨√m⟩² = 0.19. Summed over the polar modes, α is 0.21, and with a mean phonon of 39 meV the length √(ħ/2mω) is 22.7 Å. The polaron is bound by 8.2 meV, and its mass is 0.20. Another valley at the zone-boundary point k = (0.5, 0.5, 0), 0.13 eV further from the gap, is left out.", "Holes, at Γ: the conductivity mass is 0.84, and α uses ⟨√m⟩² = 0.81. Summed over the polar modes, α is 0.43, and with a mean phonon of 39 meV the length √(ħ/2mω) is 10.9 Å. The polaron is bound by 17.0 meV, and its mass is 0.91. By direction and band, the masses run from about 0.25 to 1.3 or more, so one mass stands for them only roughly.", "Each band within 0.12 eV of an edge is calculated out to 0.4 Å⁻¹ from it, and interpolated smoothly between the calculated directions. The conductivity mass is from the carriers' mean squared speed in those bands, by Boltzmann's weights. Their kT is set to two fifths of the phonons' energy, so that a parabolic band's current would be carried at that energy.", "For the coupling and the range of masses, a band is taken as a parabola in each direction, which understates α and the polaron's mass where it flattens further out. Where it doesn't reach the phonons' energy, the parabola is fitted where it comes nearest to that, and is rough. In the coupling, a split-off band counts by its Boltzmann factor at 300 K, or is left out if it's over 0.04 eV away and flat in some direction. A polaron's mass is the conductivity mass times the factor that Feynman's whole solution gives for the ellipsoid that best fits its band.", "With so narrow a calculated gap, ε∞ and a light band's mass can be far off, and the polarons' values with them."]}, "run_times": {"this_property": ["r²SCAN DFPT Γ-point phonons, permittivity and Born charges with their ground state (8 atoms, 144 k-points, 8×8×8 k-mesh for the field's response in a reduced basis): 5.2 min on 16 vCPUs (Intel Xeon).", "r²SCAN single point with band energies, 5 runs (8 atoms, 75 k-points): from 12 s (bands at 5 k-points) to 66 s (bands at 169 k-points) on 4 vCPUs, summing to 2.1 min.", "Together these used 91 vCPU-minutes."]}}